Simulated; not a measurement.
{"formula": "La2TiZnAs2O2", "space_group": "P-4m2", "property": "electric field gradients and quadrupole couplings", "method": {"name": "r²SCAN", "program": "dft", "known_error": "In our tests on 74 crystals, none a known magnet or with a U, 83 quadrupole couplings lay typically 10% from the measured ones, but small ones can be far off, and in four salts with nearly degenerate d orbitals Fe's Mössbauer splittings were mostly 1.6 to 3 times too large."}, "notes": ["The gradients are for atoms at rest. Vzz is the tensor's principal value of largest size. A coupling is the size of eQVzz/h, for the isotope's tabulated quadrupole moment Q (Stone, IAEA, INDC(NDS)-0833, 2021). A site's number counts its element's sites in the structure's order."], "caution": "Some of these results are doubtful; see the notes after them.", "values": {"sites": {"La": {"Vzz_1e21_V_per_m2": 6.07, "asymmetry": 0.23, "isotope": "139La", "quadrupole_coupling_size_MHz": 30.2, "highest_NQR_line_MHz": 6.44}, "Ti": {"Vzz_1e21_V_per_m2": null}, "Zn": {"Vzz_1e21_V_per_m2": 2.97, "asymmetry": 0.01, "isotope": "67Zn", "quadrupole_coupling_size_MHz": 8.75, "highest_NQR_line_MHz": 2.63}, "As": {"Vzz_1e21_V_per_m2": 13.5, "asymmetry": 0.64, "Vzz_axis": "at right angles to c", "isotope": "75As", "quadrupole_coupling_size_MHz": 101, "highest_NQR_line_MHz": 54.0}, "O1": {"Vzz_1e21_V_per_m2": 0.94, "asymmetry": 0.05, "isotope": "17O", "quadrupole_coupling_size_MHz": 0.581, "highest_NQR_line_MHz": 0.174}, "O2": {"Vzz_1e21_V_per_m2": 0.69, "asymmetry": 0.0, "isotope": "17O", "quadrupole_coupling_size_MHz": 0.426, "highest_NQR_line_MHz": 0.128}}}, "structure": {"cell": {"a": 4.093, "c": 9.235}, "sites": [["La", "2g", 0, 0.5, 0.3687], ["Ti", "1a", 0, 0, 0], ["Zn", "1b", 0.5, 0.5, 0], ["As", "2g", 0, 0.5, 0.832], ["O", "1c", 0.5, 0.5, 0.5], ["O", "1d", 0, 0, 0.5]], "relaxed_in": "r²SCAN", "starting_structure": "a calculated one from the Open Quantum Materials Database"}, "ground_state": {"method": "r²SCAN", "program": "dft", "energy_above_hull_meV_per_atom": 94, "magnetic_order": "antiferromagnetic"}, "notes_on_the_results": {"notes": ["In 10²¹ V/m², Vzz comes out as +0.59 (asymmetry 0.02) at Ti. That isn't given as a value, since it changes much with the k-points.", "By Löwdin's projections, As's p orbital along the axis of Vzz holds 1.34 electrons, and the two across it 1.41 each on average. These counts move charge from anions to cations, so they compare only between sites with like neighbours, and to about 0.03 electron. In our tests an imbalance of under 0.2 electron followed the gradient poorly.", "At La, Zn, O1 and O2, a coarser mesh of k-points may change the gradient by up to a quarter, or by 0.04 × 10²¹ V/m² where it is small.", "The gradients are those of the magnetic state, whose order, uneven filling of the orbitals or slight distortion can give a site a gradient or an asymmetry that the structure's symmetry forbids. Where it makes a site's atoms differ, the largest is given. Vzz runs from +11.8 to +13.5 at As. An NQR line leaves out the hyperfine field of that order, which would split it.", "The remaining notes are on the crystal's structure and ground state.", "DFT often gives a metal weak moments that the real one lacks, so this one's may not be real.", "In its magnetic order, a distortion shifts atoms by up to 0.01 Å, which is averaged out in the structure that is given."]}, "run_times": {"this_property": ["r²SCAN single point with electric field gradients, 2 runs (16 atoms, spin-polarised): 71 s (288 k-points) and 1.9 min (640 k-points) on 16 vCPUs (AMD EPYC).", "r²SCAN single point (16 atoms, 288 k-points, spin-polarised): 61 s on 16 vCPUs (AMD EPYC).", "Together these used 65 vCPU-minutes."]}}